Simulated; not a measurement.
{"material": "amorphous Y₀.₇Al₀.₃O₁.₀₉N₀.₂₇ on GaSb", "family": "amorphous insulators on silicon, germanium and other cubic channels", "design": {"channel": "GaSb", "host": "Y", "guest": "Al", "share": 0.3, "nitrogen": 0.2}, "what": "one periodic stack of amorphous Y₀.₇Al₀.₃O₁.₀₉N₀.₂₇ and GaSb(001), with two interfaces", "formula": "Al21Ga48Y48N21O84Sb40", "method": "A stack is periodic, with two abrupt interfaces on GaSb(001), and has no native oxide, interlayer, hydrogen or fixed charge. Both of the channel's faces end in Ga. The insulator has just enough extra anions to take the electrons of the faces' cut bonds. The insulator was melted and quenched between the faces by the learned potential PET-MAD, with every mass set to 25 u, under restraints that keep the channel whole, its back bonds free of anions, the anions apart and the film unpolarised. Then r²SCAN relaxed it for up to about eight steps at one k-point, with the channel's inner planes held, and lined up the two sides by the potentials at their atoms. The insulator's edges are medians over 6 cells of the glass alone, which PET-MAD quenched and r²SCAN relaxed. They are from PBE0 with 1/ε∞ of exact exchange, in one snapshot of PET-MAD's zero-point and 300 K vibrations. The channel's edges are HSE06's at r²SCAN's lattice, with the valence edge raised as spin–orbit coupling raises r²SCAN's. The code is our DFT code, but for the channel's lattice and spin–orbit shift and the glass's ε∞, which are VASP's.", "check_against_measurements": {"summary": "This method failed its check, against internal photoemission from one group on 12 channels and photoemission from seven groups on silicon. Between channels, a change in the insulator's conduction edge over the channel's valence edge was 0.68 eV off (root mean square), where 0.5 was allowed and predicting no change gives 0.70. A change of insulator was 0.69 eV off for electrons, against 0.64, and 0.87 for holes, against 0.92. Without silica, both were about twice as far off as predicting no change. Against internal photoemission, the conduction edges of insulators other than silica lay 0.5 eV too low on silicon, on average, and 0.5 eV too high on germanium. Barriers for holes were 0.7 eV too high on average, and Al₂O₃'s and HfO₂'s on silicon 0.9 to 2.3 eV too high. Nine of the alloy channels weren't compared, SiGe among them. The channel's gap, which the barrier for electrons subtracts, is unchecked, as are the density, the permittivity and the bonds.", "properties": {}}, "caveats": ["The potential feels no long-range field, and it sets where the ions near the interface end up, and so the interface's dipole. Melting eight pairs again in r²SCAN moved their mean barriers by up to 0.7 eV, and the standard errors leave that out.", "A stack has a gap if r²SCAN gives it over 0.3 eV at its one k-point. The others are averaged in, and the mean is unsound if they are the majority.", "By our own rule, a cell is partly crystallised if its cations' strongest Bragg peak is over half a perfect crystal's. Glassy ones have 0.15 to 0.4 of it, and some lie between.", "The hybrid's gaps of these glasses can miss those of real films by about 2 eV either way. Silica's is 9.9 eV against a measured 8.9 (Afanas'ev and Stesmans, 2000)."], "this_stack": {"electron_barrier_ev": 1.874, "hole_barrier_ev": 2.073, "r2scan_gap_at_one_k_point_ev": 1.02}, "mean_of_all_stacks": {"electron_barrier_ev": 1.93, "hole_barrier_ev": 2.015, "percent_with_a_gap": 100.0}, "partly_crystallised": false, "strongest_bragg_peak_of_the_cations": 0.132, "mean_atom_of_the_channel_faces": {"bonds_to_insulator_anions": 1.812, "bonds_to_insulator_cations": 0.125, "bonds_along_the_face": 0.0, "share_with_under_four_bonds": 0.188}, "largest_force_left_ev_angstrom": 0.079, "quench_ps": 13.8, "structure_from_learned_potential": {"lattice_angstrom": [[12.272, 0.0, 0.0], [0.0, 12.272, 0.0], [0.0, 0.0, 33.98]], "sites_fractional": [["Ga", 0.0302, 0.0473, 0.4449], ["Ga", 0.2124, 0.2718, 0.46], ["Ga", 0.9518, 0.4701, 0.4649], ["Ga", 0.2998, 0.7974, 0.4459], ["Ga", 0.4739, 0.9847, 0.4504], ["Ga", 0.7621, 0.2796, 0.4424], ["Ga", 0.4911, 0.5242, 0.46], ["Ga", 0.7776, 0.7924, 0.4511], ["Sb", 0.106, 0.3908, 0.4091], ["Sb", 0.3672, 0.1459, 0.4131], ["Sb", 0.13, 0.8838, 0.4086], ["Sb", 0.3673, 0.6247, 0.4074], ["Sb", 0.6107, 0.3939, 0.4077], ["Sb", 0.8709, 0.1302, 0.4023], ["Sb", 0.6199, 0.8781, 0.4047], ["Sb", 0.8813, 0.6329, 0.414], ["Ga", 0.0038, 0.2554, 0.3607], ["Ga", 0.256, 0.0088, 0.3629], ["Ga", 0.0016, 0.7509, 0.3634], ["Ga", 0.2427, 0.4967, 0.362], ["Ga", 0.4993, 0.2539, 0.3631], ["Ga", 0.7482, 0.9991, 0.3597], ["Ga", 0.4983, 0.7467, 0.361], ["Ga", 0.7515, 0.5087, 0.3643], ["Sb", 0.125, 0.125, 0.316], ["Sb", 0.375, 0.375, 0.316], ["Sb", 0.125, 0.625, 0.316], ["Sb", 0.375, 0.875, 0.316], ["Sb", 0.625, 0.125, 0.316], ["Sb", 0.875, 0.375, 0.316], ["Sb", 0.625, 0.625, 0.316], ["Sb", 0.875, 0.875, 0.316], ["Ga", 0.0, 0.0, 0.2709], ["Ga", 0.25, 0.25, 0.2709], ["Ga", 0.0, 0.5, 0.2709], ["Ga", 0.25, 0.75, 0.2709], ["Ga", 0.5, 0.0, 0.2709], ["Ga", 0.75, 0.25, 0.2709], ["Ga", 0.5, 0.5, 0.2709], ["Ga", 0.75, 0.75, 0.2709], ["Sb", 0.125, 0.375, 0.2257], ["Sb", 0.375, 0.125, 0.2257], ["Sb", 0.125, 0.875, 0.2257], ["Sb", 0.375, 0.625, 0.2257], ["Sb", 0.625, 0.375, 0.2257], ["Sb", 0.875, 0.125, 0.2257], ["Sb", 0.625, 0.875, 0.2257], ["Sb", 0.875, 0.625, 0.2257], ["Ga", 0.0, 0.25, 0.1806], ["Ga", 0.25, 0.0, 0.1806], ["Ga", 0.0, 0.75, 0.1806], ["Ga", 0.25, 0.5, 0.1806], ["Ga", 0.5, 0.25, 0.1806], ["Ga", 0.75, 0.0, 0.1806], ["Ga", 0.5, 0.75, 0.1806], ["Ga", 0.75, 0.5, 0.1806], ["Sb", 0.125, 0.125, 0.1354], ["Sb", 0.375, 0.375, 0.1354], ["Sb", 0.125, 0.625, 0.1354], ["Sb", 0.375, 0.875, 0.1354], ["Sb", 0.625, 0.125, 0.1354], ["Sb", 0.875, 0.375, 0.1354], ["Sb", 0.625, 0.625, 0.1354], ["Sb", 0.875, 0.875, 0.1354], ["Ga", 0.0021, 0.0026, 0.0925], ["Ga", 0.2488, 0.2497, 0.087], ["Ga", 0.0118, 0.4906, 0.0887], ["Ga", 0.257, 0.7417, 0.0885], ["Ga", 0.5045, 0.9966, 0.0896], ["Ga", 0.7486, 0.25, 0.0903], ["Ga", 0.499, 0.5066, 0.0892], ["Ga", 0.7456, 0.7481, 0.0894], ["Sb", 0.1301, 0.372, 0.0354], ["Sb", 0.385, 0.1241, 0.044], ["Sb", 0.1379, 0.8857, 0.0474], ["Sb", 0.3811, 0.624, 0.0373], ["Sb", 0.6312, 0.3869, 0.0461], ["Sb", 0.8855, 0.1309, 0.0482], ["Sb", 0.6225, 0.8714, 0.0408], ["Sb", 0.8752, 0.6143, 0.0478], ["Ga", 0.9612, 0.2772, 0.993], ["Ga", 0.26, 0.0026, 0.9974], ["Ga", 0.9725, 0.7837, 0.0209], ["Ga", 0.307, 0.4514, 0.9913], ["Ga", 0.4994, 0.27, 0.0016], ["Ga", 0.7933, 0.9711, 0.0084], ["Ga", 0.4686, 0.7924, 0.9886], ["Ga", 0.7755, 0.4833, 0.9952], ["N", 0.4255, 0.2791, 0.7828], ["Y", 0.5227, 0.6337, 0.7922], ["O", 0.0075, 0.0779, 0.8427], ["Y", 0.051, 0.6905, 0.7623], ["O", 0.6737, 0.2106, 0.6397], ["N", 0.7717, 0.9909, 0.5736], ["O", 0.5927, 0.2682, 0.9554], ["O", 0.4554, 0.2872, 0.8881], ["Y", 0.2056, 0.734, 0.6752], ["O", 0.9584, 0.5931, 0.9357], ["O", 0.1525, 0.57, 0.7141], ["Y", 0.5459, 0.5565, 0.5517], ["Al", 0.549, 0.1903, 0.7896], ["O", 0.3217, 0.8795, 0.8814], ["O", 0.2026, 0.4249, 0.6428], ["O", 0.8939, 0.616, 0.7761], ["O", 0.4528, 0.1834, 0.622], ["Al", 0.3379, 0.1415, 0.5957], ["O", 0.5793, 0.4626, 0.8077], ["Al", 0.3831, 0.8209, 0.7415], ["O", 0.8966, 0.1541, 0.6246], ["N", 0.0558, 0.3245, 0.5755], ["Al", 0.1304, 0.3134, 0.6212], ["Al", 0.2939, 0.5889, 0.7266], ["O", 0.1162, 0.1539, 0.4676], ["Y", 0.5134, 0.4082, 0.7422], ["O", 0.049, 0.7736, 0.7041], ["Y", 0.0358, 0.4714, 0.6821], ["O", 0.8533, 0.1468, 0.7723], ["O", 0.2642, 0.7287, 0.7425], ["Y", 0.8225, 0.1216, 0.8423], ["N", 0.4522, 0.8044, 0.7887], ["Y", 0.5455, 0.101, 0.8702], ["Y", 0.2626, 0.6236, 0.8198], ["Y", 0.7776, 0.5263, 0.6173], ["N", 0.1787, 0.2016, 0.8801], ["Y", 0.8567, 0.9737, 0.7538], ["Y", 0.9562, 0.4377, 0.7973], ["N", 0.7526, 0.8603, 0.4974], ["O", 0.0266, 0.0295, 0.5709], ["O", 0.3854, 0.1246, 0.6986], ["O", 0.3406, 0.6007, 0.6766], ["Y", 0.6287, 0.8761, 0.6893], ["Al", 0.3246, 0.423, 0.5334], ["N", 0.3612, 0.5187, 0.7661], ["Y", 0.121, 0.5656, 0.9203], ["O", 0.676, 0.969, 0.7418], ["O", 0.6033, 0.2294, 0.559], ["O", 0.6979, 0.4277, 0.8996], ["O", 0.2011, 0.0766, 0.9559], ["Y", 0.0484, 0.6475, 0.5626], ["O", 0.6564, 0.6689, 0.8846], ["O", 0.0136, 0.5007, 0.5137], ["O", 0.1857, 0.9329, 0.536], ["Y", 0.2916, 0.559, 0.6085], ["O", 0.5693, 0.9054, 0.8629], ["Al", 0.7671, 0.9843, 0.9203], ["O", 0.196, 0.7996, 0.8221], ["O", 0.8298, 0.2521, 0.7026], ["N", 0.1488, 0.7119, 0.6149], ["N", 0.2187, 0.3237, 0.5117], ["O", 0.0673, 0.4251, 0.8898], ["O", 0.8933, 0.7507, 0.8723], ["O", 0.891, 0.994, 0.8964], ["O", 0.8397, 0.2721, 0.8791], ["Y", 0.5478, 0.3461, 0.6156], ["O", 0.5091, 0.8899, 0.5688], ["O", 0.6257, 0.2321, 0.7449], ["O", 0.7299, 0.5898, 0.9567], ["N", 0.65, 0.2005, 0.8274], ["Y", 0.5567, 0.1728, 0.6876], ["N", 0.2172, 0.5209, 0.5521], ["O", 0.7583, 0.0515, 0.9655], ["Al", 0.7716, 0.2492, 0.7517], ["O", 0.2742, 0.5408, 0.9486], ["O", 0.6271, 0.7614, 0.6386], ["O", 0.2117, 0.2559, 0.7281], ["O", 0.5906, 0.5813, 0.727], ["O", 0.3728, 0.1384, 0.5452], ["Al", 0.9003, 0.0249, 0.5999], ["O", 0.112, 0.5515, 0.7965], ["Y", 0.3413, 0.9273, 0.8172], ["Al", 0.1958, 0.8158, 0.8744], ["O", 0.2542, 0.4296, 0.8415], ["Y", 0.3238, 0.1388, 0.7598], ["Y", 0.6187, 0.8987, 0.7986], ["O", 0.6829, 0.7205, 0.7889], ["O", 0.9734, 0.0143, 0.4952], ["O", 0.4206, 0.5925, 0.8486], ["O", 0.8409, 0.356, 0.6196], ["Y", 0.5099, 0.2006, 0.5078], ["Y", 0.8453, 0.7285, 0.935], ["Y", 0.515, 0.6343, 0.668], ["Y", 0.2001, 0.3948, 0.7721], ["N", 0.4838, 0.7854, 0.9317], ["O", 0.8823, 0.8528, 0.9857], ["O", 0.0092, 0.0448, 0.7218], ["Al", 0.6031, 0.8047, 0.8986], ["O", 0.5441, 0.6352, 0.492], ["Y", 0.9664, 0.8973, 0.8451], ["O", 0.2106, 0.0681, 0.8023], ["Y", 0.7662, 0.221, 0.9388], ["Y", 0.3148, 0.2847, 0.6738], ["N", 0.3966, 0.8689, 0.4772], ["N", 0.0884, 0.2957, 0.8108], ["Y", 0.3113, 0.1906, 0.9247], ["N", 0.4517, 0.8174, 0.6936], ["Y", 0.7559, 0.3268, 0.5277], ["O", 0.5122, 0.5044, 0.9256], ["Al", 0.0437, 0.9266, 0.5285], ["Al", 0.5008, 0.3591, 0.9309], ["Al", 0.1164, 0.4187, 0.5366], ["O", 0.9596, 0.1865, 0.9498], ["Y", 0.4264, 0.3957, 0.8354], ["O", 0.8517, 0.4966, 0.8467], ["O", 0.31, 0.9986, 0.6036], ["Al", 0.5512, 0.7718, 0.5951], ["O", 0.5346, 0.0244, 0.5007], ["Y", 0.9212, 0.7549, 0.6588], ["N", 0.3879, 0.3353, 0.9686], ["N", 0.9887, 0.7997, 0.5418], ["O", 0.7159, 0.8535, 0.9244], ["Y", 0.3591, 0.961, 0.5378], ["O", 0.4234, 0.0526, 0.9156], ["O", 0.5629, 0.0087, 0.6549], ["Al", 0.8091, 0.243, 0.6522], ["O", 0.8013, 0.9465, 0.815], ["Y", 0.0169, 0.2209, 0.7217], ["O", 0.8759, 0.5723, 0.6782], ["O", 0.7979, 0.37, 0.7777], ["O", 0.7011, 0.0899, 0.895], ["O", 0.416, 0.4299, 0.5781], ["Y", 0.7929, 0.055, 0.5115], ["Al", 0.9231, 0.2667, 0.5892], ["Al", 0.6471, 0.5504, 0.9167], ["O", 0.6882, 0.2015, 0.4847], ["Y", 0.5748, 0.8145, 0.5069], ["N", 0.8338, 0.3829, 0.4721], ["O", 1.0, 0.8624, 0.7778], ["Y", 0.7652, 0.6337, 0.7316], ["O", 0.3503, 0.8962, 0.9742], ["Y", 0.0547, 0.0769, 0.913], ["Y", 0.815, 0.8064, 0.5609], ["N", 0.8816, 0.2047, 0.5423], ["O", 0.4787, 0.0592, 0.8025], ["O", 0.3089, 0.9486, 0.7464], ["O", 0.6109, 0.5124, 0.6343], ["O", 0.9439, 0.9071, 0.6269], ["O", 0.2193, 0.676, 0.8857], ["N", 0.4823, 0.3434, 0.6811], ["Y", 0.6139, 0.0718, 0.5964], ["Y", 0.7111, 0.3692, 0.8377], ["O", 0.6911, 0.4645, 0.5622], ["O", 0.8827, 0.6631, 0.5987], ["O", 0.6409, 0.719, 0.5583], ["O", 0.2013, 0.9116, 0.6693], ["O", 0.0244, 0.3976, 0.7381], ["Al", 0.1483, 0.3403, 0.8596], ["Al", 0.1225, 0.1547, 0.8299], ["Y", 0.127, 0.9293, 0.7344], ["Y", 0.3919, 0.6315, 0.9103], ["Y", 0.0629, 0.1737, 0.5302], ["Al", 0.3963, 0.9132, 0.9239], ["O", 0.7936, 0.7895, 0.7035], ["O", 0.0428, 0.2961, 0.6629], ["O", 0.4451, 0.4319, 0.5019], ["O", 0.4518, 0.6651, 0.5988], ["Y", 0.8915, 0.4322, 0.9071], ["O", 0.0929, 0.8948, 0.8925], ["Y", 0.3737, 0.9699, 0.6667], ["N", 0.8516, 0.3702, 0.9711], ["Y", 0.7966, 0.6589, 0.834], ["Y", 0.1345, 0.905, 0.6059], ["O", 0.2328, 0.2133, 0.6187]]}, "structure_after_r2scan": {"lattice_angstrom": [[12.272, 0.0, 0.0], [0.0, 12.272, 0.0], [0.0, 0.0, 33.98]], "sites_fractional": [["Ga", 0.0264, 0.0382, 0.4448], ["Ga", 0.2135, 0.2577, 0.4595], ["Ga", 0.9481, 0.4601, 0.4655], ["Ga", 0.2967, 0.7911, 0.4448], ["Ga", 0.4736, 0.9752, 0.4505], ["Ga", 0.7573, 0.2737, 0.4429], ["Ga", 0.4893, 0.5147, 0.4581], ["Ga", 0.7737, 0.7837, 0.4497], ["Sb", 0.1056, 0.3834, 0.41], ["Sb", 0.369, 0.1388, 0.4133], ["Sb", 0.1291, 0.88, 0.4078], ["Sb", 0.3643, 0.6187, 0.4067], ["Sb", 0.6111, 0.3897, 0.4066], ["Sb", 0.8702, 0.1276, 0.4028], ["Sb", 0.6181, 0.8732, 0.4037], ["Sb", 0.8829, 0.6275, 0.4142], ["Ga", 0.0021, 0.253, 0.3607], ["Ga", 0.2548, 0.0068, 0.3626], ["Ga", 0.0002, 0.7481, 0.3632], ["Ga", 0.2386, 0.4928, 0.3619], ["Ga", 0.4979, 0.2518, 0.3627], ["Ga", 0.7472, 0.9977, 0.3599], ["Ga", 0.4949, 0.743, 0.3607], ["Ga", 0.7523, 0.5081, 0.3641], ["Sb", 0.125, 0.125, 0.316], ["Sb", 0.375, 0.375, 0.316], ["Sb", 0.125, 0.625, 0.316], ["Sb", 0.375, 0.875, 0.316], ["Sb", 0.625, 0.125, 0.316], ["Sb", 0.875, 0.375, 0.316], ["Sb", 0.625, 0.625, 0.316], ["Sb", 0.875, 0.875, 0.316], ["Ga", 0.0, 0.0, 0.2709], ["Ga", 0.25, 0.25, 0.2709], ["Ga", 0.0, 0.5, 0.2709], ["Ga", 0.25, 0.75, 0.2709], ["Ga", 0.5, 0.0, 0.2709], ["Ga", 0.75, 0.25, 0.2709], ["Ga", 0.5, 0.5, 0.2709], ["Ga", 0.75, 0.75, 0.2709], ["Sb", 0.125, 0.375, 0.2257], ["Sb", 0.375, 0.125, 0.2257], ["Sb", 0.125, 0.875, 0.2257], ["Sb", 0.375, 0.625, 0.2257], ["Sb", 0.625, 0.375, 0.2257], ["Sb", 0.875, 0.125, 0.2257], ["Sb", 0.625, 0.875, 0.2257], ["Sb", 0.875, 0.625, 0.2257], ["Ga", 0.0, 0.25, 0.1806], ["Ga", 0.25, 0.0, 0.1806], ["Ga", 0.0, 0.75, 0.1806], ["Ga", 0.25, 0.5, 0.1806], ["Ga", 0.5, 0.25, 0.1806], ["Ga", 0.75, 0.0, 0.1806], ["Ga", 0.5, 0.75, 0.1806], ["Ga", 0.75, 0.5, 0.1806], ["Sb", 0.125, 0.125, 0.1354], ["Sb", 0.375, 0.375, 0.1354], ["Sb", 0.125, 0.625, 0.1354], ["Sb", 0.375, 0.875, 0.1354], ["Sb", 0.625, 0.125, 0.1354], ["Sb", 0.875, 0.375, 0.1354], ["Sb", 0.625, 0.625, 0.1354], ["Sb", 0.875, 0.875, 0.1354], ["Ga", 0.0037, 0.001, 0.0925], ["Ga", 0.2495, 0.2479, 0.0867], ["Ga", 0.0136, 0.4888, 0.0886], ["Ga", 0.2583, 0.7394, 0.0885], ["Ga", 0.5064, 0.9939, 0.0897], ["Ga", 0.7495, 0.2487, 0.0902], ["Ga", 0.5017, 0.505, 0.089], ["Ga", 0.746, 0.7458, 0.0893], ["Sb", 0.1285, 0.3669, 0.035], ["Sb", 0.3842, 0.1191, 0.0443], ["Sb", 0.1376, 0.8821, 0.0473], ["Sb", 0.3812, 0.6201, 0.0374], ["Sb", 0.6319, 0.3835, 0.0452], ["Sb", 0.8846, 0.1261, 0.0481], ["Sb", 0.6221, 0.8668, 0.0407], ["Sb", 0.8737, 0.6084, 0.0476], ["Ga", 0.9589, 0.2677, 0.9923], ["Ga", 0.2611, 0.9953, 0.9974], ["Ga", 0.9719, 0.7782, 0.0207], ["Ga", 0.3065, 0.4464, 0.9917], ["Ga", 0.4971, 0.2645, 0.0022], ["Ga", 0.792, 0.9658, 0.0084], ["Ga", 0.4691, 0.7844, 0.9889], ["Ga", 0.7766, 0.4781, 0.9941], ["N", 0.4243, 0.2646, 0.7825], ["Y", 0.5215, 0.6198, 0.7911], ["O", 0.0078, 0.0649, 0.8428], ["Y", 0.048, 0.6736, 0.7613], ["O", 0.673, 0.1941, 0.6395], ["N", 0.7715, 0.9738, 0.5736], ["O", 0.5905, 0.2623, 0.9561], ["O", 0.4522, 0.2797, 0.8888], ["Y", 0.2044, 0.716, 0.6741], ["O", 0.9592, 0.5835, 0.9354], ["O", 0.1532, 0.5508, 0.7142], ["Y", 0.5425, 0.5411, 0.5489], ["Al", 0.5479, 0.1765, 0.789], ["O", 0.3216, 0.8615, 0.8823], ["O", 0.2016, 0.4101, 0.6419], ["O", 0.8916, 0.6001, 0.7752], ["O", 0.4523, 0.168, 0.6219], ["Al", 0.3379, 0.1257, 0.5953], ["O", 0.5782, 0.4496, 0.8074], ["Al", 0.3805, 0.8058, 0.7414], ["O", 0.8958, 0.1372, 0.6243], ["N", 0.0549, 0.3091, 0.575], ["Al", 0.1307, 0.2978, 0.6205], ["Al", 0.2937, 0.5733, 0.7261], ["O", 0.1144, 0.1428, 0.4672], ["Y", 0.5114, 0.393, 0.7417], ["O", 0.0471, 0.7547, 0.7028], ["Y", 0.0361, 0.454, 0.6816], ["O", 0.8514, 0.1321, 0.7726], ["O", 0.2628, 0.7126, 0.7416], ["Y", 0.8223, 0.1095, 0.8419], ["N", 0.4502, 0.7902, 0.7885], ["Y", 0.5448, 0.0859, 0.8694], ["Y", 0.2609, 0.6096, 0.8193], ["Y", 0.7764, 0.5094, 0.6175], ["N", 0.1785, 0.1906, 0.8804], ["Y", 0.856, 0.9593, 0.754], ["Y", 0.9553, 0.4226, 0.7971], ["N", 0.7503, 0.848, 0.4968], ["O", 0.0248, 0.013, 0.5705], ["O", 0.3841, 0.1069, 0.6985], ["O", 0.3406, 0.5848, 0.6763], ["Y", 0.6285, 0.859, 0.6884], ["Al", 0.3233, 0.4095, 0.5324], ["N", 0.3601, 0.5034, 0.766], ["Y", 0.1214, 0.5514, 0.9204], ["O", 0.6771, 0.9521, 0.7408], ["O", 0.6033, 0.212, 0.5591], ["O", 0.6974, 0.4179, 0.8995], ["O", 0.2003, 0.0666, 0.9558], ["Y", 0.0472, 0.6327, 0.5614], ["O", 0.6547, 0.6587, 0.8836], ["O", 0.0126, 0.4867, 0.514], ["O", 0.1843, 0.9166, 0.536], ["Y", 0.2914, 0.543, 0.6076], ["O", 0.5692, 0.8939, 0.8624], ["Al", 0.7671, 0.9746, 0.9204], ["O", 0.1954, 0.7867, 0.8224], ["O", 0.8289, 0.235, 0.7022], ["N", 0.149, 0.6967, 0.6137], ["N", 0.2193, 0.3089, 0.5114], ["O", 0.0656, 0.4113, 0.8902], ["O", 0.8921, 0.7382, 0.8713], ["O", 0.891, 0.9814, 0.8966], ["O", 0.838, 0.2612, 0.8785], ["Y", 0.5488, 0.332, 0.6147], ["O", 0.5056, 0.8699, 0.5676], ["O", 0.625, 0.216, 0.7445], ["O", 0.7312, 0.5818, 0.9552], ["N", 0.6474, 0.1885, 0.8275], ["Y", 0.5547, 0.1572, 0.6871], ["N", 0.2161, 0.5064, 0.5515], ["O", 0.7571, 0.0442, 0.9652], ["Al", 0.7705, 0.2338, 0.7511], ["O", 0.276, 0.5358, 0.949], ["O", 0.6256, 0.7447, 0.6374], ["O", 0.2099, 0.2391, 0.7282], ["O", 0.5885, 0.5662, 0.7268], ["O", 0.3729, 0.1217, 0.545], ["Al", 0.9002, 0.0072, 0.6], ["O", 0.1096, 0.537, 0.7963], ["Y", 0.3388, 0.9122, 0.8173], ["Al", 0.1945, 0.8012, 0.8746], ["O", 0.2526, 0.4183, 0.8418], ["Y", 0.3226, 0.1232, 0.7599], ["Y", 0.6165, 0.8856, 0.7977], ["O", 0.6812, 0.7074, 0.7879], ["O", 0.9731, 0.0007, 0.495], ["O", 0.4192, 0.5799, 0.848], ["O", 0.8397, 0.3386, 0.6188], ["Y", 0.5092, 0.1858, 0.508], ["Y", 0.8475, 0.7205, 0.9343], ["Y", 0.5147, 0.6181, 0.6676], ["Y", 0.1984, 0.3803, 0.7713], ["N", 0.4856, 0.7765, 0.9324], ["O", 0.881, 0.8468, 0.9859], ["O", 0.0087, 0.0291, 0.7226], ["Al", 0.6037, 0.7944, 0.8985], ["O", 0.5434, 0.6247, 0.4899], ["Y", 0.9673, 0.8847, 0.8449], ["O", 0.2148, 0.0555, 0.8046], ["Y", 0.762, 0.2131, 0.9379], ["Y", 0.3139, 0.2661, 0.6732], ["N", 0.3948, 0.8595, 0.4765], ["N", 0.0875, 0.2826, 0.8111], ["Y", 0.3104, 0.1811, 0.9245], ["N", 0.4516, 0.8014, 0.6938], ["Y", 0.7543, 0.3123, 0.5287], ["O", 0.5114, 0.4968, 0.9261], ["Al", 0.0425, 0.9111, 0.5282], ["Al", 0.4974, 0.3518, 0.9313], ["Al", 0.1158, 0.4033, 0.5362], ["O", 0.9577, 0.1762, 0.9495], ["Y", 0.4248, 0.3832, 0.8348], ["O", 0.8504, 0.4851, 0.846], ["O", 0.3098, 0.9832, 0.6037], ["Al", 0.5508, 0.753, 0.5937], ["O", 0.5356, 0.0117, 0.5006], ["Y", 0.9189, 0.7369, 0.6576], ["N", 0.3853, 0.3288, 0.9694], ["N", 0.986, 0.7836, 0.5401], ["O", 0.7161, 0.8436, 0.9243], ["Y", 0.3571, 0.945, 0.5376], ["O", 0.4207, 0.0414, 0.9147], ["O", 0.5626, 0.9925, 0.6545], ["Al", 0.8084, 0.2262, 0.6517], ["O", 0.8009, 0.9337, 0.815], ["Y", 0.0166, 0.205, 0.7211], ["O", 0.8763, 0.5549, 0.6774], ["O", 0.7968, 0.3537, 0.7776], ["O", 0.7004, 0.0787, 0.8947], ["O", 0.4161, 0.4141, 0.5767], ["Y", 0.792, 0.0416, 0.5115], ["Al", 0.9232, 0.2495, 0.5889], ["Al", 0.6459, 0.5411, 0.9158], ["O", 0.6863, 0.1918, 0.4845], ["Y", 0.5723, 0.8016, 0.5058], ["N", 0.8274, 0.3773, 0.4734], ["O", 0.9983, 0.8451, 0.7772], ["Y", 0.7645, 0.6147, 0.7304], ["O", 0.3526, 0.8893, 0.9749], ["Y", 0.0537, 0.065, 0.913], ["Y", 0.8131, 0.7897, 0.5592], ["N", 0.8812, 0.1894, 0.5418], ["O", 0.4804, 0.0439, 0.8013], ["O", 0.3048, 0.9322, 0.7469], ["O", 0.6149, 0.493, 0.6382], ["O", 0.9461, 0.8915, 0.6273], ["O", 0.2169, 0.6612, 0.8851], ["N", 0.4794, 0.3268, 0.681], ["Y", 0.614, 0.0571, 0.5965], ["Y", 0.7097, 0.3575, 0.8372], ["O", 0.6814, 0.4446, 0.5642], ["O", 0.8818, 0.6462, 0.5979], ["O", 0.6401, 0.7017, 0.5568], ["O", 0.2015, 0.8938, 0.669], ["O", 0.0224, 0.3811, 0.7379], ["Al", 0.1473, 0.3285, 0.8595], ["Al", 0.123, 0.1423, 0.8304], ["Y", 0.1247, 0.9102, 0.7327], ["Y", 0.3914, 0.624, 0.9094], ["Y", 0.0633, 0.1581, 0.53], ["Al", 0.3958, 0.9023, 0.924], ["O", 0.7912, 0.7693, 0.702], ["O", 0.044, 0.2792, 0.6625], ["O", 0.4423, 0.4247, 0.5005], ["O", 0.4532, 0.6448, 0.598], ["Y", 0.8902, 0.4224, 0.9065], ["O", 0.0922, 0.8807, 0.893], ["Y", 0.374, 0.9532, 0.6661], ["N", 0.85, 0.3615, 0.971], ["Y", 0.7956, 0.6471, 0.8327], ["Y", 0.134, 0.8897, 0.6057], ["O", 0.2318, 0.1966, 0.6179]]}, "definitions": "The barrier for holes is the channel's valence edge less the insulator's, and that for electrons is the insulator's conduction edge less the channel's. By our own rule, the glass's valence edge passes over one filled level for every 20 anions, which in oxides usually puts it 0.2 to 0.7 eV under the highest, and with nitrogen can put it further. Its conduction edge passes over up to as many empty levels that are spread over fewer than ten atoms.", "run_times": ["r²SCAN and HSE06 on the channel's crystal in our DFT code (8 atoms): 64 s on 16 vCPUs (AMD EPYC).", "melt, quench and vibrations of the glass with PET-MAD, 6 runs (104 atoms): 1,314 to 2,002 s each on 4 vCPUs (AMD EPYC, Intel Xeon).", "r²SCAN relaxation of the glass in our DFT code, 6 runs (104 atoms): 103 to 409 s each on 16 vCPUs (AMD EPYC, Intel Xeon).", "levels of the glass in our DFT code, once with HSE06 and twice with dielectric-dependent PBE0, 6 runs (104 atoms): 169 to 601 s each on 16 vCPUs (AMD EPYC, Intel Xeon).", "melt and quench of the insulator on the channel with PET-MAD, 10 runs (262 atoms): 1,198 to 1,635 s each on 16 vCPUs (AMD EPYC).", "r²SCAN relaxation of the stack in our DFT code, 10 runs (262 atoms): 307 to 799 s each on 16 vCPUs (AMD EPYC, Intel Xeon)."]}